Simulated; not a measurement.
{"property": "adsorption energy", "adsorbate": "THF", "adsorbate_name": "tetrahydrofuran", "adsorbate_formula": "C4H8O", "surface": "α-cristobalite SiO₂(101) with 4.9 single silanols per nm²", "definition": "The energy of the slab with one adsorbate, less those of the relaxed clean slab and the free adsorbate, so that a negative one means binding. It has no zero-point, thermal or spin–orbit term.", "method": "Plane-wave PAW DFT, with a dipole correction and Gaussian smearing of 0.01 eV, extrapolated to none. r²SCAN+rVV10 relaxed the slabs at a cutoff of 570 eV with the Γ point. rev-vdW-DF2, RPBE-D3, HSE06-D3 and ωB97M-V are self-consistent single points on those structures, at 510 eV (570 for ωB97M-V). D3 is the dftd3 library's, with zero damping for RPBE and Becke–Johnson damping for HSE06. The free adsorbate is in a box, at Γ, relaxed from a conformer that the learned potential OrbMol chose. The DFT code's cutoffs are the middle of a smooth edge, and its single points have its search for lower electronic states. The slab's runs have no spin, and that with the adsorbate was tested for a magnetic state.", "slab": "The slab was cut from the bulk crystal, with two sheets of tetrahedra. Its lowest layers are held at the bulk's places, and their cut bonds are capped with H. Its top was annealed with the learned potential PET-MAD-S 1.6, and r²SCAN+rVV10 then chose among several forms. Its cell has 64 O, 32 Si and 16 H, and one adsorbate on one side, which is 0.61 per nm².", "search": "The learned potential PET-MAD with D3 and another learned potential proposed poses from 240 starts and 48 further moves. DFT took a few steps in 10 trials, and went on to relax 4. The search was for the whole molecule, and didn't look for its reactions, whose products may lie much lower. Starts were put in contact, so a barrier may lie between the gas and a structure here.", "known_errors": "Against 14 measured energies of small molecules on hydroxylated silica, r²SCAN+rVV10 failed our check. It missed them by 0.51 eV on average (95% of their mean), mostly binding too strongly, and changes between like cases by 0.30 eV (326%). The other methods' errors in the energies were 83% in rev-vdW-DF2, 78% in RPBE-D3, 101% in HSE06-D3 and 93% in ωB97M-V. All but one of those cases set a powder against the best site of a small patch of glass, which has deep hollows and strained Si. They leave out additions across a Si–O bond, by a rule made after the first results. On quartz, the one crystal, r²SCAN+rVV10's error was 5%. In 76 adsorptions of molecules on silicon and, less often, its oxide and nitride, mostly weak ones, the mean differences from our values corrected to CCSD(T) were 8% (0.05 eV) for r²SCAN+rVV10, 10% for rev-vdW-DF2, 12% for ωB97M-V, 15% for RPBE-D3 and 17% for HSE06-D3. In 70 random cases, two searches that were at least as thorough as this one differed by over 0.05 eV in five (by up to 1.2 eV, or about 50%), and in a sixth only one of them found a minimum with the molecule whole. So a lower structure is missed in a few per cent or more. In 25 cases, 1.3 to 2 times the area moved the energy by 0.02 eV on average (1%), and 0.19 at most. In 27 cases on nine crystalline faces, a slab half as thick again moved it by 0.01 eV on average (1%) and 0.08 at most, but on rutile TiO₂(110) the thickness moved it by up to 0.3 eV (12%).", "adsorption_energy_eV": {"r²SCAN+rVV10": -0.82, "rev-vdW-DF2": -0.77, "RPBE-D3": -0.73, "HSE06-D3": -0.83, "ωB97M-V": -0.81}, "agreement": "The 5 functionals agree on the sign. They span 0.10 eV, or 12% of r²SCAN+rVV10's value.", "log10_of_the_desorption_rate_per_s": {"about": "Only an estimate, which takes the binding energy for the barrier. Its prefactor of 1e16 per second is assumed, and could be off by two or three powers of ten. Each 0.1 eV of error in the energy is about another, and r²SCAN+rVV10 mostly binds too strongly, so the true rate is probably higher, and may lie outside the range. A reaction may come first.", "150 °C": {"r²SCAN+rVV10": 6, "range_over_the_functionals": [6, 7]}, "300 °C": {"r²SCAN+rVV10": 9, "range_over_the_functionals": [9, 10]}}, "in_r²SCAN+rVV10": {"geometry": {"about": "A bond here is a distance within 0.4 Å of the sum of two covalent radii, or 0.3 Å with H.", "binding": "No atom of it is within bonding distance of the surface. It accepts 1 hydrogen bond.", "hydrogen_bonds_ang": [{"surface O–H···O": 1.57}], "height_of_its_lowest_C_over_the_outermost_O_ang": 1.27, "its_most_changed_bonds_free_and_adsorbed_ang": {"C–O": [[1.432, 1.453], [1.431, 1.451]]}, "largest_move_in_the_slab_but_for_H_ang": {"O": 0.32}, "shortest_distance_to_its_periodic_images_ang": 8.93}, "parts_of_the_energy_eV": {"straining_the_slab": 0.16, "straining_the_adsorbate": 0.01, "joining_the_two_in_those_shapes": -0.99}, "rVV10's_term_within_the_whole_eV": -0.26, "bader_charges_e": {"net_on_the_adsorbate's_atoms": 0.05, "at_its_closest_bonds_before_and_after": {"surface H (which had bonds to 1 O)": [0.62, 0.66], "adsorbate O (which had bonds to 2 C)": [-1.08, -1.09]}}, "dipole_of_the_free_adsorbate_debye": 1.81, "shift_of_the_vacuum_level_on_adsorption_eV": -0.29, "structure": {"about": "In Å, from the slab's nearest atom, with z along the outward normal.", "cell_ang": [[12.857, 0.0, 0.0], [-2.052, 12.692, 0.0], [0.0, 0.0, 29.0]], "adsorbate": ["C -2.05 -2.52 0.83", "C -2.88 -1.47 1.57", "C -2.07 -0.21 1.35", "O -0.69 -0.65 1.26", "C -0.64 -2.10 1.18", "H -2.27 -3.54 1.13", "H -2.22 -2.43 -0.25", "H -3.90 -1.39 1.19", "H -2.93 -1.71 2.64", "H -2.14 0.51 2.16", "H -2.34 0.28 0.41", "H -0.33 -2.48 2.16", "H 0.11 -2.37 0.44"], "nearest_atoms_of_the_slab": ["H 0.00 0.00 0.00", "O 0.38 0.41 -0.83", "O -5.41 -2.67 -0.46", "O -3.87 -0.92 -1.78", "O -2.76 -4.24 -2.24", "O -1.78 -5.82 -0.46", "O -0.18 -4.10 -1.79", "O 0.98 -1.75 -2.30", "O -1.37 -0.77 -2.55", "O -2.71 1.42 -2.35", "H -5.26 -3.62 -0.43", "Si -2.83 -0.14 -2.75", "Si -1.44 -5.10 -1.88", "H -2.34 3.50 -0.48", "Si -5.14 -1.92 -1.88", "Si 0.17 -0.35 -2.24", "Si 0.87 -3.30 -2.74", "H -4.10 -6.00 -0.47", "O -3.26 3.51 -0.79", "H -1.45 -6.72 -0.33", "H 0.29 2.79 -0.36", "Si -3.51 2.82 -2.25"]}}, "orbital_levels_from_the_vacuum_eV": {"about": "A thin slab's edges differ from a thick crystal's, and may be those of either face. An empty level within 1.2 eV of the vacuum is left out.", "r²SCAN+rVV10": {"clean_slab_over_the_whole_zone": {"highest_filled": -8.31, "lowest_empty": -1.59}, "free_adsorbate": {"highest_filled": -5.75}, "with_the_adsorbate_on_the_mesh": {"highest_filled": -6.79, "lowest_empty": -1.29, "shares_of_those_on_the_adsorbate": [0.92, 0.07]}}, "HSE06": {"clean_slab_over_the_whole_zone": {"highest_filled": -9.17, "lowest_empty": -1.4}, "free_adsorbate": {"highest_filled": -6.66}, "with_the_adsorbate_on_the_mesh": {"highest_filled": -7.65, "shares_of_those_on_the_adsorbate": [0.92]}}}, "runs_below": "They are those on the slab with its adsorbate, and any that ran out of memory. The references' had like inputs, and are left out with their warnings. The first steps were stopped after six on purpose, which the DFT code can call a failure.", "run_times": ["relaxations with a learned potential, and not DFT (125 atoms): 32 s on one shared H100.", "search for poses with the learned potential PET-MAD-S 1.6.0 and D3 (125 atoms): 1,307 s on 16 vCPUs (AMD EPYC).", "r²SCAN+rVV10 first steps from several poses in the DFT code, 3 runs (125 atoms): 219 to 519 s each on 8 vCPUs (AMD EPYC, Intel Xeon).", "r²SCAN+rVV10 relaxation, 4 runs (125 atoms): 47 to 273 s each on 8 vCPUs (AMD EPYC, Intel Xeon).", "r²SCAN+rVV10 single point, 2 runs (125 atoms): 176 to 251 s each on 8 vCPUs (AMD EPYC).", "rev-vdW-DF2 and RPBE single points (125 atoms): 55 s on 8 vCPUs (AMD EPYC).", "HSE06 single point (125 atoms): 17 s on one H200.", "ωB97M-V single point (125 atoms): 19 s on one H200."]}